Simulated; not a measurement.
{"material": "amorphous SiO₂/largely crystalline HfO₂ with an oxide layer of 75% Ti and 25% Lu", "family": "dipole layers between amorphous silica and largely crystalline hafnia", "design": {"dopant": "Ti", "codopant": "Lu", "share": 25}, "added_cations_1e14_per_cm2": {"Lu": 1.81, "Ti": 5.44}, "method": "Learned potentials made this structure. NEP89 quenched the two films, and PET-MAD relaxed them, and then, with every mass set to 25 u, melted the middle of the stack at 5000 K, held it at 3200 K for 4.5 ps, cooled it to 1400 K in 9 ps and then to 100 K, and relaxed it. r²SCAN at 500 eV (PAW, Γ point, dipole correction) then relaxed it for up to 12 steps, towards 0.12 eV/Å. Atoms tagged 0 stayed where the potentials put them, and those tagged 2 moved as one body. The undoped stacks' and crystalline oxides' values were calculated beforehand in the DFT code, with the same PAW files. A threshold shift is the vacuum step of a blank, which is the same stack with a layer of HfO₂, less this stack's.", "check_against_measurements": "This method missed its check: for six elements, differences between mean shifts were 0.32 V off, where 0.25 was allowed and predicting no change gives 0.44. That supports a large change's direction, and not its size. The other quantities are unchecked. No measured shift was compared for Lu. Measured with Ti alone, in other stacks: about +0.25 V for 1 nm of its oxide (Maeng et al., Applied Physics Letters 96, 082905, 2010).", "limits": "There is no silicon channel, gate metal or fixed charge, and the layer was put at the interface by hand. The potentials have no explicit long-range electrostatics. PET-MAD's energies favour large dipoles more than r²SCAN's do, so it probably exaggerates differences between layers. The slab's free faces can set its gap. The melt's height is fixed by an assumed volume for each oxide, which the added thickness mostly repeats.", "note": "This is one small glass. Its step scatters from glass to glass by 0.6 to 1.2 V, depending on the layer, so only the mean of many is a prediction. A state's shares are as the DFT code divides it among the atoms, and another division would give other shares.", "zero_of_the_shifts": "The blank only adds HfO₂ to HfO₂, which should shift nothing, yet its vacuum step lies 0.26 ± 0.05 V from that of the stack with no layer, for an unknown cause. So the zero of these shifts is unsure by about that much, and those from the blank were mostly more negative than the measured ones. This layer's mean shift is negative from the blank and positive from the stack with no layer, so the calculation doesn't show which way it moves a threshold.", "threshold_shift_of_all_cells_V": {"mean": -0.099, "standard_error": 0.064, "cells": 126, "mean_from_the_stack_with_no_layer": 0.167}, "r2SCAN": {"vacuum_step_hafnia_less_silica_eV": 0.494, "slab_gap_eV": 2.839, "highest_filled_state_shares": {"O": 0.95, "Si": 0.0, "Hf": 0.05, "Ti": 0.0, "Lu": 0.0}, "lowest_empty_state_shares": {"O": 0.54, "Si": 0.45, "Hf": 0.0, "Ti": 0.01, "Lu": 0.0}, "threshold_shift_V": -2.013, "largest_force_left_eV_per_angstrom": 0.084, "dopants": {"Lu": {"effective_coordination_number": 4.43, "oxygen_bond_angstrom": 2.122, "share_of_its_oxygens_on_Si": 0.5, "share_of_its_oxygens_on_Hf": 0.38}, "Ti": {"effective_coordination_number": 4.45, "oxygen_bond_angstrom": 1.882, "share_of_its_oxygens_on_Si": 0.18, "share_of_its_oxygens_on_Hf": 0.59}}, "Si_O_Si_bridges": 44, "oxygens_on_one_Si": 7, "O_O_bonds": 0}, "structure_from_the_learned_potentials": {"cell_angstrom": [10.5, 10.5, 29.0], "elements": "O Si O Si O O O Si O O Si Si O O Si Si O Si O Si O O O O O O Si O O Si Si O Si O O O O O O O O O Si O Si Si Si Si O O O O O O O O Si Si O O O O Si Si O O Si O O O O Si O O Hf O Hf O O O O O O O Hf Hf O Hf O O O O O O O O O O O Hf O Hf O O O Hf Hf O Hf O Hf O O O O Hf O O O O O Hf Hf Hf O Hf O Hf O O O O O Hf Hf O Hf Hf Hf O Hf O Hf O Ti O O O O O Ti O Lu O O Lu O Ti Ti O Ti O O O O O Ti", "tags": "10011010111001110001011000111001110010000001100101111000100010110011111012112111111111122212211122222221211122212221212122211111222121122221112211111111111111111111111", "positions_angstrom": [[6.346, 3.933, 14.408], [8.084, 5.656, 6.575], [2.458, 1.23, 7.772], [1.479, 1.123, 11.927], [3.998, 6.108, 9.898], [4.621, 7.228, 5.48], [2.415, 3.187, 9.785], [8.967, 0.831, 7.16], [5.52, 9.002, 13.071], [5.622, 8.165, 10.462], [3.091, 3.453, 11.223], [7.81, 8.662, 6.777], [7.625, 8.585, 8.41], [8.475, 8.333, 12.851], [3.024, 6.303, 11.207], [6.529, 9.187, 9.619], [8.011, 5.58, 8.204], [2.859, 3.557, 5.742], [8.404, 7.239, 6.248], [8.598, 9.585, 11.85], [5.014, 1.647, 7.218], [6.28, 6.473, 12.3], [2.764, 2.127, 12.065], [6.356, 9.006, 6.145], [0.539, 3.223, 7.94], [4.599, 8.04, 7.944], [6.118, 3.04, 11.054], [8.261, 6.636, 10.604], [4.627, 6.197, 15.383], [5.016, 5.669, 5.894], [3.93, 6.607, 8.37], [7.41, 9.898, 10.758], [1.275, 7.422, 9.202], [2.54, 4.874, 11.783], [9.648, 1.973, 6.211], [4.716, 5.544, 7.472], [6.386, 2.189, 12.38], [10.43, 6.488, 8.928], [6.643, 5.344, 5.81], [5.637, 10.237, 8.734], [2.336, 6.854, 8.128], [2.965, 3.714, 7.354], [6.07, 1.26, 8.365], [7.187, 4.278, 10.969], [5.339, 7.796, 12.069], [10.417, 3.417, 6.421], [4.815, 8.59, 6.414], [9.585, 1.548, 13.488], [9.85, 0.458, 8.454], [9.836, 9.46, 10.8], [8.536, 2.706, 13.783], [1.156, 0.804, 10.341], [1.702, 7.099, 10.708], [3.967, 4.629, 5.148], [7.546, 1.38, 7.718], [0.984, 8.976, 9.019], [6.922, 2.493, 13.927], [3.644, 0.997, 6.629], [3.87, 9.921, 6.199], [9.304, 4.615, 6.19], [4.664, 3.694, 11.131], [1.226, 3.705, 5.439], [8.878, 6.444, 9.2], [7.539, 5.641, 11.754], [8.76, 9.914, 6.372], [3.258, 1.998, 5.383], [0.176, 10.229, 9.65], [6.526, 1.237, 14.819], [6.127, 2.179, 9.682], [8.648, 5.511, 12.895], [1.674, 10.299, 12.768], [2.073, 2.758, 8.306], [6.584, 4.822, 17.525], [3.221, 9.128, 22.031], [8.295, 3.604, 18.248], [5.152, 5.136, 19.83], [1.469, 8.014, 22.316], [1.427, 7.812, 20.204], [7.319, 6.468, 15.234], [3.495, 1.94, 18.17], [6.667, 2.433, 18.253], [8.462, 5.259, 19.497], [5.049, 10.39, 19.964], [4.944, 2.431, 20.188], [3.216, 0.808, 19.815], [3.205, 6.409, 19.625], [6.767, 10.223, 18.099], [10.22, 0.101, 23.419], [8.468, 4.198, 23.845], [4.967, 4.198, 23.852], [1.733, 8.443, 16.034], [8.471, 1.393, 23.794], [1.471, 9.452, 23.843], [4.587, 8.878, 16.299], [0.038, 5.296, 17.826], [1.366, 5.266, 20.068], [10.218, 9.128, 22.03], [8.468, 9.45, 23.845], [4.969, 6.641, 23.795], [3.22, 5.348, 23.421], [10.216, 1.351, 21.834], [3.221, 0.098, 23.422], [1.466, 6.642, 23.788], [8.445, 10.436, 20.097], [1.465, 1.394, 23.792], [10.12, 1.132, 19.809], [10.316, 6.55, 19.645], [1.535, 0.492, 16.859], [6.719, 0.099, 23.421], [3.222, 3.878, 22.03], [8.467, 2.763, 22.319], [8.555, 7.758, 20.201], [6.715, 3.879, 22.032], [3.221, 1.352, 21.839], [4.97, 9.449, 23.848], [1.391, 3.865, 18.63], [6.714, 6.602, 21.839], [1.563, 2.477, 20.17], [6.717, 9.13, 22.029], [10.207, 2.631, 18.472], [10.219, 6.601, 21.835], [8.468, 8.014, 22.319], [6.718, 5.347, 23.423], [1.325, 9.256, 18.059], [4.97, 7.73, 20.188], [8.415, 9.092, 18.591], [3.234, 9.592, 18.558], [5.16, 8.918, 18.383], [1.472, 4.2, 23.845], [3.22, 6.602, 21.838], [4.972, 1.392, 23.797], [8.383, 2.52, 20.137], [8.47, 6.64, 23.789], [4.937, 3.618, 18.437], [6.731, 6.346, 19.699], [10.22, 3.876, 22.03], [4.969, 8.011, 22.32], [1.471, 2.763, 22.318], [10.22, 5.348, 23.418], [1.268, 10.487, 19.756], [6.674, 1.086, 19.751], [6.924, 7.715, 18.237], [4.968, 2.761, 22.322], [6.718, 1.353, 21.837], [6.064, 5.199, 15.689], [8.757, 0.36, 12.788], [3.174, 4.67, 18.41], [9.792, 0.111, 17.885], [4.41, 3.396, 16.365], [10.047, 7.004, 15.111], [3.097, 2.172, 16.359], [8.922, 2.782, 16.475], [1.654, 10.181, 14.853], [4.406, 6.966, 17.957], [3.812, 7.244, 12.229], [5.205, 10.197, 14.731], [2.104, 5.889, 15.761], [3.488, 7.228, 16.398], [10.362, 1.729, 16.666], [2.039, 7.156, 17.97], [0.746, 6.601, 16.506], [10.325, 0.98, 14.853], [10.093, 7.967, 18.058], [0.242, 2.044, 12.478], [3.439, 0.897, 15.024], [1.406, 2.997, 16.569], [8.617, 6.921, 14.089]]}, "structure_after_r2SCAN": {"cell_angstrom": [10.5, 10.5, 29.0], "elements": "O Si O Si O O O Si O O Si Si O O Si Si O Si O Si O O O O O O Si O O Si Si O Si O O O O O O O O O Si O Si Si Si Si O O O O O O O O Si Si O O O O Si Si O O Si O O O O Si O O Hf O Hf O O O O O O O Hf Hf O Hf O O O O O O O O O O O Hf O Hf O O O Hf Hf O Hf O Hf O O O O Hf O O O O O Hf Hf Hf O Hf O Hf O O O O O Hf Hf O Hf Hf Hf O Hf O Hf O Ti O O O O O Ti O Lu O O Lu O Ti Ti O Ti O O O O O Ti", "tags": "10011010111001110001011000111001110010000001100101111000100010110011111012112111111111122212211122222221211122212221212122211111222121122221112211111111111111111111111", "positions_angstrom": [[6.385, 4.016, 14.313], [8.084, 5.656, 6.575], [2.458, 1.23, 7.772], [1.498, 1.142, 11.893], [4.003, 6.112, 9.894], [4.621, 7.228, 5.48], [2.42, 3.22, 9.773], [8.967, 0.831, 7.16], [5.543, 9.038, 13.048], [5.655, 8.169, 10.46], [3.108, 3.469, 11.214], [7.81, 8.662, 6.777], [7.625, 8.585, 8.41], [8.465, 8.362, 12.816], [3.038, 6.312, 11.212], [6.547, 9.205, 9.627], [8.011, 5.58, 8.204], [2.859, 3.557, 5.742], [8.404, 7.239, 6.248], [8.608, 9.629, 11.847], [5.014, 1.647, 7.218], [6.297, 6.486, 12.31], [2.792, 2.13, 12.033], [6.356, 9.006, 6.145], [0.539, 3.223, 7.94], [4.599, 8.04, 7.944], [6.136, 3.066, 11.037], [8.257, 6.656, 10.598], [4.677, 6.288, 15.35], [5.016, 5.669, 5.894], [3.93, 6.607, 8.37], [7.426, 9.947, 10.744], [1.275, 7.422, 9.206], [2.558, 4.882, 11.791], [9.648, 1.973, 6.211], [4.716, 5.544, 7.472], [6.419, 2.208, 12.353], [10.43, 6.488, 8.928], [6.643, 5.344, 5.81], [5.637, 10.237, 8.734], [2.336, 6.854, 8.128], [2.965, 3.714, 7.354], [6.07, 1.26, 8.365], [7.197, 4.31, 10.952], [5.367, 7.811, 12.071], [10.417, 3.417, 6.421], [4.815, 8.59, 6.414], [9.622, 1.608, 13.452], [9.85, 0.458, 8.454], [9.849, 9.49, 10.802], [8.58, 2.782, 13.706], [1.195, 0.812, 10.301], [1.711, 7.098, 10.707], [3.967, 4.629, 5.148], [7.546, 1.38, 7.718], [0.984, 8.976, 9.019], [6.97, 2.57, 13.888], [3.644, 0.997, 6.629], [3.87, 9.921, 6.199], [9.304, 4.615, 6.19], [4.677, 3.711, 11.104], [1.226, 3.705, 5.439], [8.88, 6.434, 9.208], [7.558, 5.659, 11.767], [8.76, 9.914, 6.372], [3.258, 1.998, 5.383], [0.189, 10.238, 9.648], [6.608, 1.324, 14.809], [6.134, 2.195, 9.666], [8.701, 5.535, 12.87], [1.676, 10.328, 12.748], [2.073, 2.758, 8.306], [6.631, 4.904, 17.435], [3.28, 9.242, 22.003], [8.352, 3.721, 18.208], [5.24, 5.244, 19.78], [1.528, 8.127, 22.289], [1.488, 7.928, 20.156], [7.354, 6.543, 15.186], [3.524, 2.076, 18.136], [6.727, 2.545, 18.226], [8.513, 5.384, 19.431], [5.106, 10.505, 19.936], [4.989, 2.541, 20.147], [3.276, 0.93, 19.794], [3.264, 6.516, 19.601], [6.824, 10.34, 18.073], [10.278, 0.214, 23.392], [8.527, 4.312, 23.818], [5.026, 4.311, 23.825], [1.797, 8.534, 16.012], [8.53, 1.506, 23.767], [1.53, 9.566, 23.816], [4.651, 8.979, 16.273], [0.113, 5.417, 17.793], [1.414, 5.374, 20.031], [10.277, 9.242, 22.002], [8.527, 9.564, 23.818], [5.028, 6.754, 23.768], [3.279, 5.462, 23.394], [10.275, 1.464, 21.807], [3.28, 0.211, 23.394], [1.525, 6.756, 23.761], [8.506, 10.55, 20.077], [1.524, 1.507, 23.764], [10.173, 1.254, 19.783], [10.365, 6.658, 19.625], [1.565, 0.593, 16.835], [6.778, 0.212, 23.394], [3.28, 3.992, 22.003], [8.526, 2.876, 22.292], [8.614, 7.874, 20.175], [6.774, 3.993, 22.004], [3.28, 1.465, 21.812], [5.028, 9.563, 23.821], [1.466, 3.975, 18.602], [6.773, 6.716, 21.812], [1.626, 2.592, 20.138], [6.776, 9.243, 22.002], [10.275, 2.756, 18.432], [10.278, 6.714, 21.808], [8.527, 8.127, 22.292], [6.776, 5.461, 23.396], [1.4, 9.352, 18.063], [5.026, 7.842, 20.153], [8.474, 9.215, 18.57], [3.297, 9.72, 18.522], [5.22, 9.038, 18.358], [1.531, 4.314, 23.818], [3.279, 6.715, 21.81], [5.031, 1.506, 23.77], [8.451, 2.638, 20.096], [8.529, 6.753, 23.762], [5.0, 3.734, 18.401], [6.792, 6.482, 19.693], [10.279, 3.99, 22.002], [5.028, 8.125, 22.293], [1.53, 2.876, 22.29], [10.279, 5.462, 23.391], [1.319, 10.607, 19.72], [6.731, 1.198, 19.728], [6.987, 7.833, 18.219], [5.027, 2.875, 22.294], [6.776, 1.467, 21.81], [6.088, 5.261, 15.636], [8.789, 0.396, 12.789], [3.242, 4.793, 18.388], [9.815, 0.262, 17.85], [4.466, 3.503, 16.316], [10.098, 7.102, 15.075], [3.153, 2.284, 16.32], [8.979, 2.904, 16.425], [1.695, 10.278, 14.852], [4.47, 7.079, 17.929], [3.84, 7.256, 12.214], [5.261, 10.288, 14.704], [2.163, 5.993, 15.734], [3.536, 7.326, 16.381], [10.408, 1.839, 16.655], [2.103, 7.26, 17.934], [0.799, 6.7, 16.482], [10.373, 1.085, 14.816], [10.154, 8.086, 18.037], [0.252, 2.073, 12.394], [3.492, 0.975, 14.993], [1.468, 3.099, 16.525], [8.669, 6.954, 14.064]]}, "run_times": ["melt and quench of 2 cells with the learned potential PET-MAD, 64 runs (167 atoms): 2,076 to 5,847 s each on 4 vCPUs (AMD EPYC, Intel Xeon).", "r²SCAN relaxation, 128 runs (167 atoms): 122 to 1,165 s each on 16 vCPUs (AMD EPYC, Intel Xeon).", "HSE06 single point, 4 runs (167 atoms): 754 to 1,381 s each on 16 vCPUs (Intel Xeon)."]}